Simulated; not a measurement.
{"formula": "Li4MnFe3(BO3)4", "space_group": "P1", "property": "relaxed structure and formation energy", "method": {"name": "r²SCAN+U (U = 1.7 eV on Mn and 2.5 eV on Fe)", "program": "dft", "known_error": "On oxides and halides with a U in our tests, it missed measured formation enthalpies by 0.03 eV per atom and volumes by 1% on average. Its competing phases and elements may have used any of our builds. Put on one zero, their energies agreed within 0.13 meV per atom in nine of ten, but about one magnetic run in fifty ended in another state."}, "notes": ["A learned potential took the relaxation's first steps, and DFT finished it. No distortion of lower symmetry was looked for, except any that an order of spins or orbitals brings, so the crystal may be unstable against one.", "The hull is built from a list of measured and predicted phases of these elements, in the same method. Most of those were relaxed by a learned potential and then loosely by DFT, which in a few left the potential's cell as it was.", "The energies of the metals with a U, and of O₂, F₂ and Cl₂, each have a shift that is fitted to measured formation enthalpies.", "A label such as Li1 counts that element's sites, in the structure's order.", "Its gap is called direct or indirect in the zone of the magnetic cell, which is twice as large as the crystal's primitive cell and folds its bands.", "In our tests on oxides, the gap in r²SCAN with a U missed measured ones by 0.5 eV on average, and was about as often too wide as too narrow.", "r²SCAN+U can choose the wrong magnetic order, or give one to a crystal that really has none."], "caution": "Some of these results are doubtful; see the notes after them.", "values": {"formation_energy_eV_per_atom": -2.289, "energy_above_hull_meV_per_atom": 2, "band_gap_eV": 2.99, "gap_is_direct": false, "least_direct_gap_eV": 3.0, "density_g_per_cm3": 3.43, "volume_Å3_per_atom": 9.8, "magnetic_order": "antiferromagnetic", "kind_of_order_is_decided_in_this_method": true, "net_moment_μB_per_formula_unit": 0.0, "dimensions_of_bonding": 3, "is_polar": true, "nearest_neighbours_Å": {"B–O": 1.37, "Li–O": 1.88, "Fe–O": 1.97, "Mn–O": 2.06}, "neighbours": {"Li1, Li2, Li3 and Li4": "4 O at 1.88 to 2.05 Å [LiO₄, with angles of 94 to 118°]", "Mn": "5 O at 2.06 to 2.29 Å [MnO₅ trigonal bipyramid]", "Fe1, Fe2 and Fe3": "5 O at 1.97 to 2.27 Å [FeO₅ trigonal bipyramid]", "B1, B2, B3 and B4": "3 O at 1.37 to 1.39 Å", "O1, O4 and O12": "1 B at 1.38 Å, 2 Li at 1.88 to 2.05 Å and 1 Fe at 1.97 to 1.99 Å", "O2, O7 and O10": "1 B at 1.38 to 1.39 Å, 1 Li at 1.91 to 1.96 Å and 2 Fe at 2.04 to 2.24 Å", "O3, O6, O9 and O11": "1 B at 1.38 to 1.39 Å, 1 Li at 1.90 to 1.96 Å, 1 Fe at 2.04 to 2.24 Å and 1 Mn at 2.07 to 2.29 Å", "O5": "1 B at 1.37 Å, 2 Li at 1.91 and 2.00 Å and 1 Mn at 2.06 Å", "O8": "1 B at 1.38 Å, 1 Li at 1.95 Å and 2 Fe at 2.01 and 2.27 Å"}, "shortest_distances_of_other_pairs_Å": {"Li–Fe": 2.83, "Li–Mn": 2.86, "Li–Li": 3.03, "Fe–Fe": 3.09, "Mn–Fe": 3.11}, "lowest_mixture_of_other_formulas": [{"formula": "LiBO2", "space_group": "I-42d", "share_of_atoms": 0.667, "formation_energy_eV_per_atom": -2.636, "structure_is_from": "the Materials Project"}, {"formula": "MnFe2O4", "space_group": "Fd-3m", "share_of_atoms": 0.292, "formation_energy_eV_per_atom": -1.826}, {"formula": "Fe", "share_of_atoms": 0.042}], "energy_above_that_mixture_meV_per_atom": 2}, "structure": {"cell": {"a": 5.166, "b": 5.158, "c": 10.193, "alpha": 90.54, "beta": 90.74, "gamma": 119.95}, "sites": [["Li", "1a", 0, 0, 0], ["Li", "1a", 0.0129, 0.9886, 0.498], ["Li", "1a", 0.3235, 0.3314, 0.2509], ["Li", "1a", 0.34, 0.3068, 0.7508], ["Mn", "1a", 0.3337, 0.6582, 0.9684], ["Fe", "1a", 0.671, 0.9727, 0.716], ["Fe", "1a", 0.6614, 0.3241, 0.4699], ["Fe", "1a", 0.9826, 0.6543, 0.219], ["B", "1a", 0.3355, 0.6599, 0.4601], ["B", "1a", 0.6669, 0.9919, 0.2125], ["B", "1a", 0.6667, 0.3199, 0.9593], ["B", "1a", 1.0014, 0.6515, 0.7089], ["O", "1a", 0.0264, 0.9293, 0.6947], ["O", "1a", 0.0852, 0.6831, 0.4327], ["O", "1a", 0.2476, 0.6305, 0.7468], ["O", "1a", 0.3166, 0.3844, 0.4469], ["O", "1a", 0.3893, 0.2918, 0.9447], ["O", "1a", 0.4111, 0.7218, 0.1844], ["O", "1a", 0.6028, 0.9083, 0.4985], ["O", "1a", 0.6455, 0.2384, 0.2504], ["O", "1a", 0.7028, 0.0765, 0.9296], ["O", "1a", 0.7292, 0.3961, 0.6825], ["O", "1a", 0.9091, 0.5874, 0.0016], ["O", "1a", 0.9443, 0.0174, 0.1985]], "relaxed_in": "r²SCAN+U (U = 1.7 eV on Mn and 2.5 eV on Fe)", "before_relaxation": {"source": "a calculated one from the Materials Project", "space_group": "P1", "cell": {"a": 5.209, "b": 5.217, "c": 10.403, "alpha": 90.67, "beta": 91.01, "gamma": 119.74}, "sites": [["Li", "1a", 0, 0, 0], ["Li", "1a", 0.0111, 0.9927, 0.5003], ["Li", "1a", 0.3146, 0.3305, 0.2525], ["Li", "1a", 0.3412, 0.3049, 0.7502], ["Mn", "1a", 0.3336, 0.6574, 0.9667], ["Fe", "1a", 0.6651, 0.9713, 0.7158], ["Fe", "1a", 0.6713, 0.3189, 0.4652], ["Fe", "1a", 0.9789, 0.6577, 0.2153], ["B", "1a", 0.3255, 0.657, 0.4589], ["B", "1a", 0.6575, 0.9916, 0.2103], ["B", "1a", 0.6665, 0.3178, 0.9589], ["B", "1a", 0.9994, 0.6488, 0.7087], ["O", "1a", 0.0242, 0.9254, 0.6952], ["O", "1a", 0.0765, 0.685, 0.4287], ["O", "1a", 0.2455, 0.6278, 0.7481], ["O", "1a", 0.309, 0.3858, 0.4454], ["O", "1a", 0.3895, 0.2903, 0.9446], ["O", "1a", 0.4039, 0.721, 0.1817], ["O", "1a", 0.5892, 0.9061, 0.5002], ["O", "1a", 0.6348, 0.2355, 0.2492], ["O", "1a", 0.7027, 0.076, 0.9272], ["O", "1a", 0.7298, 0.3957, 0.6799], ["O", "1a", 0.9077, 0.5833, 0.0022], ["O", "1a", 0.934, 0.0161, 0.1962]]}}, "notes_on_the_results": {"notes": ["Through its 4 O, each Li shares edges with 0 to 1 Mn and 0 to 1 Fe, and corners with 2 Li (Li–O–Li 101 to 104°), 0 to 3 Mn, 1 to 4 Fe and 4 B. Through its 5 O, Mn shares edges with 1 Li and 2 Fe, and corners with 4 Li and 5 B. Through their 5 O, Fe1 and Fe3 each share edges with 1 Li, 1 Mn and 1 Fe, and corners with 4 Li and 5 B. Through its 5 O, Fe2 shares edges with 1 Li and 2 Fe, and corners with 4 Li and 5 B. Through its 3 O, B1 shares corners with 4 Li and 5 Fe. Through their 3 O, B2 and B4 each share corners with 4 Li, 1 Mn and 4 Fe. Through its 3 O, B3 shares corners with 4 Li, 3 Mn and 2 Fe.", "The formation energy is relative to bcc Li, Mn's fitted energy, Fe's fitted energy, α-rhombohedral B and O₂'s fitted energy.", "The lowest calculated mixture of competing phases rests on the fitted energy of Fe, with which that metal's compounds are usually off by 0.1 eV for each of its atoms, and seldom by over 0.3. Alloys and other metal-rich compounds of Fe are left out in r²SCAN+U, and one of them might lower the mixture.", "Occupations of the d shells' natural orbitals, out of 1 for each spin, with U = 2.5 eV on Fe and 1.7 eV on Mn: Mn, majority 1.00 × 2, 0.99 × 3 and minority 0.09, 0.07, 0.06, 0.03 × 2; Fe1, majority 1.00 × 3, 0.99 × 2 and minority 0.99, 0.10, 0.07 × 2, 0.04; Fe2, majority 1.00 × 2, 0.99 × 3 and minority 0.99, 0.10, 0.07 × 2, 0.04; Fe3, majority 1.00 × 3, 0.99 × 2 and minority 0.99, 0.10, 0.07, 0.06, 0.04.", "The electrons with a U may settle in several states, and this is the lowest that a search found in this cell."]}, "run_times": {"relaxation_and_ground_state": ["The learned potential PET-OMat, first guess at the structure, which DFT may not use (24 atoms): 10 s on 4 vCPUs (Intel Xeon).", "r²SCAN+U single point, 42 runs (spin-polarised): from 25 s (24 atoms, 32 k-points, light settings) to 4.5 min (24 atoms, 50 k-points) on 4 vCPUs, summing to 59 min.", "r²SCAN+U single point, 2 runs (24 atoms, 32 k-points, spin-polarised, light settings): 10 to 11 s each on 16 vCPUs (AMD EPYC).", "r²SCAN+U single point, 3 runs (spin-polarised): from 5 s (24 atoms, 168 k-points) to 8 s (48 atoms, 84 k-points) on one H100 GPU, summing to 19 s.", "r²SCAN+U search for the lowest filling of the orbitals, 2 runs (12 k-points, spin-polarised, light settings): 2.9 min (48 atoms) and 5.5 min (24 atoms) on 4 vCPUs (Intel Xeon).", "r²SCAN+U relaxation (24 atoms, 50 k-points, spin-polarised, 9 steps): 8 s on one H100 GPU.", "r²SCAN+U single point with band energies (48 atoms, 84 k-points, bands at 68 k-points, spin-polarised): 8 s on one H100 GPU.", "r²SCAN+U single point with band energies (48 atoms, 84 k-points, bands at 14 k-points, spin-polarised): 2.1 min on 16 vCPUs (Intel Xeon).", "Together these used 5.2 vCPU-hours and 35 s of an H100."]}}